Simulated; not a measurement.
{"formula": "MnNiPd14", "space_group": "P4/mmm", "property": "plasma frequency and Fermi velocity", "method": {"name": "r²SCAN", "program": "The DFT code and BoltzTraP2 26.3.1", "known_error": "In our tests on 28 metals, its plasma frequencies missed the measured ones by 13% in the median and were mostly too high, most of all in the magnets Fe and FeSn, at 1.7 and 2.6 times the measured."}, "notes": ["BoltzTraP2 interpolated the bands from 10625 irreducible k-points. The sums over the Fermi surface are at 300 K, without spin–orbit coupling. The plasma frequency is Drude's, unscreened. All electrons are taken to have one mean free path λ, which isn't calculated. Correlations that make electrons heavier are left out.", "These are the figures of the magnetic order that is given, and can change much with that order.", "The remaining notes are on the crystal's structure and ground state.", "r²SCAN can give a metal moments that are too large, or that the real one lacks, and can choose the wrong order."], "structure": {"cell": {"a": 5.486, "c": 7.812}, "sites": [["Mn", "1a", 0, 0, 0], ["Ni", "1c", 0.5, 0.5, 0], ["Pd", "1b", 0, 0, 0.5], ["Pd", "1d", 0.5, 0.5, 0.5], ["Pd", "2e", 0, 0.5, 0.5], ["Pd", "2f", 0, 0.5, 0], ["Pd", "8r", 0.2514, 0.2514, 0.2437]], "relaxed_in": "r²SCAN", "starting_structure": "a calculated one from the Alexandria database"}, "values": {"plasma_frequency_eV": 4.97, "rms_fermi_velocity_1e5_m_per_s": 3.71, "resistivity_times_mean_free_path_1e-16_ohm_m2": 9.59, "lowest_plasma_frequency_eV": 4.6, "highest_plasma_frequency_eV": 5.15, "resistivity_times_mean_free_path_along_best_axis_1e-16_ohm_m2": 8.97, "resistivity_times_mean_free_path_along_worst_axis_1e-16_ohm_m2": 11.1, "spin_polarisation_of_current_percent": 16}, "ground_state": {"method": "r²SCAN", "program": "dft", "energy_above_hull_meV_per_atom": 12, "magnetic_order": "ferromagnetic"}, "notes_on_the_results": {"notes": ["The plasma frequency is 5.15 eV in the ab plane and 4.60 along c, with a root mean square of 4.97.", "The resistivity times λ is 8.97 × 10⁻¹⁶ Ω m² in the ab plane and 11.1 along c, with a harmonic mean of 9.59.", "The mean plasma frequency is 3.78 eV for the majority spin and 3.23 eV for the minority spin, which add in squares. In these sums the two spins have 0.19 and 0.82 states per eV and atom, with root-mean-square velocities of 6.58 and 2.67 × 10⁵ m/s. With one relaxation time, the current's spin polarisation is 16%, in favour of the majority spin."]}, "run_times": {"this_property": ["r²SCAN single point with band energies, 84 runs (16 atoms, 864 k-points, spin-polarised): from 49 s (bands at 242 k-points) to 4.8 min (bands at 241 k-points) on 16 vCPUs, summing to 3.3 h.", "BoltzTraP2, band interpolation and Boltzmann transport, 5 runs (16 atoms): from 18 s (39 bands, 42 irreducible k-points) to 68 s (39 bands, 1,443 irreducible k-points) on 4 vCPUs (AMD EPYC), summing to 3.2 min.", "BoltzTraP2, band interpolation and Boltzmann transport, 2 runs (16 atoms, 39 bands): 1.8 min (3,888 irreducible k-points) and 15 min (10,625 irreducible k-points) on 32 vCPUs (AMD EPYC).", "Together these used 63 vCPU-hours."]}}